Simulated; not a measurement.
{"formula": "Ba3AlSn2O9", "space_group": "P-3m1", "property": "plasma frequency and Fermi velocity", "method": {"name": "r²SCAN", "program": "The DFT code and BoltzTraP2 26.3.1", "known_error": "In our tests on 28 metals, its plasma frequencies missed the measured ones by 13% in the median and were mostly too high, most of all in the magnets Fe and FeSn, at 1.7 and 2.6 times the measured."}, "notes": ["BoltzTraP2 interpolated the bands from 884 irreducible k-points. The sums over the Fermi surface are at 300 K, without spin–orbit coupling. The plasma frequency is Drude's, unscreened. All electrons are taken to have one mean free path λ, which isn't calculated. Correlations that make electrons heavier are left out.", "These are the figures of the magnetic order that is given, and can change much with that order.", "The remaining notes are on the crystal's structure and ground state.", "r²SCAN can give a metal moments that are too large, or that the real one lacks, and can choose the wrong order."], "caution": "The crystal's structure or ground state is in some doubt; see the notes after the results.", "structure": {"cell": {"a": 5.741, "c": 7.044}, "sites": [["Ba", "1a", 0, 0, 0], ["Ba", "2d", "1/3", "2/3", 0.3355], ["Al", "1b", 0, 0, 0.5], ["Sn", "2d", "1/3", "2/3", 0.8252], ["O", "3e", 0.5, 0, 0], ["O", "6i", 0.1608, 0.8392, 0.6593]], "relaxed_in": "r²SCAN", "starting_structure": "a calculated one from the Alexandria database"}, "values": {"plasma_frequency_eV": 1.29, "rms_fermi_velocity_1e5_m_per_s": 1.52, "resistivity_times_mean_free_path_1e-16_ohm_m2": 49.3, "lowest_plasma_frequency_eV": 1.15, "highest_plasma_frequency_eV": 1.35, "resistivity_times_mean_free_path_along_best_axis_1e-16_ohm_m2": 44.9, "resistivity_times_mean_free_path_along_worst_axis_1e-16_ohm_m2": 61.0, "spin_polarisation_of_current_percent": -99}, "ground_state": {"method": "r²SCAN", "program": "dft", "energy_above_hull_meV_per_atom": 85, "magnetic_order": "ferromagnetic", "kind_of_order_is_decided_in_this_method": false}, "notes_on_the_results": {"notes": ["The plasma frequency is 1.35 eV in the ab plane and 1.15 along c, with a root mean square of 1.29.", "The resistivity times λ is 44.9 × 10⁻¹⁶ Ω m² in the ab plane and 61.0 along c, with a harmonic mean of 49.3.", "The mean plasma frequency is 0.07 eV for the majority spin and 1.29 eV for the minority spin, which add in squares. In these sums the two spins have 0.00 and 0.37 states per eV and atom. With one relaxation time, the current's spin polarisation is 99%, in favour of the minority spin.", "The remaining notes are on the crystal's structure and ground state.", "The magnetic order is undecided, since a rougher run with opposed spins, which are slight within the atomic spheres, ended near or below parallel spins and wasn't followed up.", "The ground state's Fermi level lies about 0.3 eV below a gap of about 2.4 eV, with 1 hole between them for every 15 atoms. The crystal's carriers and moments are those of holes in its anions' p bands. A functional without exact exchange spreads such holes too far, and so can a hybrid on the same symmetric structure. A real crystal would probably trap them, on single anions or in bonds between two, and not be a magnetic metal."]}, "run_times": {"this_property": ["r²SCAN single point with band energies, 8 runs (15 atoms, 525 k-points, spin-polarised): from 15 s (bands at 55 k-points) to 46 s (bands at 320 k-points) on 16 vCPUs (AMD EPYC), summing to 4.1 min.", "BoltzTraP2, band interpolation and Boltzmann transport, 4 runs (15 atoms, 18 bands): from 5 s (55 irreducible k-points) to 9 s (884 irreducible k-points) on 4 vCPUs (Intel Xeon), summing to 24 s.", "Together these used 67 vCPU-minutes."]}}